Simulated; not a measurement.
{"formula": "BaSr(O2)2", "space_group": "C2/m", "property": "refractive index and optical absorption", "method": {"name": "r²SCAN by independent particles, moved to HSE06's gap, without excitons, local fields, phonons or spin–orbit coupling", "program": "dft", "known_error": "In our tests on 54 crystals with direct gaps over 1.2 eV, it missed the refractive index measured below the gap by 3% on average, while Abbe numbers were about a quarter too high, and absorption near the edge was often only half the measured."}, "notes": ["Local fields, which are strong in a molecule or a molecular ion, would lower the index most along its bonds, and can halve the birefringence.", "Coordinates of k are in the reciprocal axes of the conventional cell.", "The remaining notes are on the crystal's structure and ground state.", "The gap in r²SCAN is typically 20 to 30% too narrow, by our tests."], "values": {"refractive_index_at_long_wavelengths": 1.79, "electronic_permittivity": 3.2, "refractive_index_at_589_nm": 1.81, "refractive_index_at_589_nm_by_polarisation": {"along b": 1.76, "nearly perpendicular to the ab plane": 1.76, "at 9° from a": 1.91}, "birefringence_at_long_wavelengths": 0.152, "birefringence_at_589_nm": 0.159, "abbe_number": 47, "onset_of_direct_absorption_at_1_per_μm_eV": 4.81, "onset_above_band_gap_eV": 0.11, "onset_of_direct_absorption_at_10_per_μm_eV": 5.72, "direct_absorption_at_589_nm_per_μm": 0, "efficiency_of_an_ideal_solar_cell_0.5_μm_thick_by_direct_absorption_percent": 0.0}, "structure": {"cell": {"a": 6.691, "b": 5.196, "c": 5.375, "beta": 91.01}, "sites": [["Ba", "2a", 0, 0, 0], ["Sr", "2d", 0, 0.5, 0.5], ["O", "4i", 0.1111, 0, 0.4975], ["O", "4i", 0.3956, 0, 0.0436]], "relaxed_in": "r²SCAN", "starting_structure": "a calculated one from the Open Quantum Materials Database"}, "ground_state": {"method": "r²SCAN", "program": "dft", "energy_above_hull_meV_per_atom": 37, "magnetic_order": "none"}, "notes_on_the_results": {"notes": ["Every transition is moved up by 1.13 eV, which makes the least direct gap 4.70 eV, as in HSE06. That is also its band gap.", "The transition across r²SCAN's least direct gap, at the zone-boundary point k = (1, 0, 0), is forbidden or nearly so: its Kane energy 2|p|²/m is under 0.01 eV. No transition at that point up to 3.0 eV higher has a mean Kane energy of 1 eV.", "Some polarisation reaches 1 per μm at 4.79 eV, and at 5.11 eV all of them do, a spread of 0.33 eV.", "Up to 12 eV, the mean ε₂, smoothed, has peaks of 0.99 at 5.9 eV, 3.1 at 8.5 eV and 6.1 at 10.4 eV.", "The onsets share the error of HSE06's gap. In our tests on crystals other than halides to which it gave 4 to 6 eV, HSE06 missed 14 measured band gaps by 0.4 eV on average, nearly always too narrow, and 28 edges of absorption by as much, either way."]}, "run_times": {"this_property": ["HSE06 single point with band energies (6 atoms, 75 k-points, bands at 5 k-points): 16 s on 16 vCPUs (AMD EPYC).", "r²SCAN single point with independent-particle optics, 2 runs (6 atoms, 196 k-points): 8 s (1 k-point for the optics, 22 empty bands) and 2.0 min (31 empty bands) on 4 vCPUs (AMD EPYC).", "Together these used 13 vCPU-minutes."]}}